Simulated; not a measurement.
{"material": "amorphous Al₀.₉Zr₀.₁O₁.₃₃N₀.₁₅ on GaN", "family": "amorphous insulators on GaN and silicon carbide", "design": {"channel": "GaN", "host": "Al", "guest": "Zr", "share": 0.1, "nitrogen": 0.1}, "what": "one cell of amorphous Al₀.₉Zr₀.₁O₁.₃₃N₀.₁₅", "formula": "Al45Zr5N7O67", "method": "Quenched from the melt with the learned potential PET-MAD, which also gave the vibrations, and relaxed with its cell in r²SCAN (our DFT code). The gap with vibrations is from one snapshot, so its difference from the gap at rest is noisy. A gap is at Γ. It passes over one filled level for every 20 anions, and up to as many empty ones that are spread over fewer than ten atoms. The number of empty levels that are passed over is 4 in r²SCAN, 2 in HSE06, and in dielectric-dependent PBE0 2 at rest and 1 in the snapshot. So those four gaps may not all end on the same level. With 1 empty level passed over in each, and the same filled ones, the gaps would be 4.14, 5.25, 6.64 and 6.68 eV. Our DFT code is version 0.2.0, and VASP is version 6.6.1, in our patched build r10. PET-MAD gives forces in two ways, as the gradient of its energy and by a quicker direct prediction, which needn't agree with it. This cell was quenched with the gradient, and the glasses in the method's own check against measurements with the direct forces. The optical permittivity is from r²SCAN in VASP.", "check_against_measurements": {"summary": "Barriers for holes were compared with 18 photoemission values from three groups, mostly of simple oxides on GaN. A change of insulator within one group's values was 0.63 eV off, against 1.03 eV for predicting no change, but among the metal oxides alone it was hardly better than predicting no change. Barriers for electrons failed the same check (1.6 eV off, no better than no change), and oxynitrides, the interface's own dipole and the other properties are unchecked.", "properties": {"barrier for holes": {"bar": "missed, with an error in a change of 0.63 eV, where 0.5 was allowed and predicting no change gives 1.03", "least_change_taken_as_resolved": "0.65 eV"}}, "failed": {"barrier for electrons": "an error in a change of 1.63 eV, against a bar of 0.50 and 1.60 for predicting no change"}}, "known_limit": "Against 12 measured cases on GaN and SiC, ten of this method's conduction edges were within about 0.8 eV, as often high as low. MgO's was about 3 eV too low, and that of an oxide of Al and Ti 1.5 eV too high. So a change in the barrier for electrons between insulators was no better than predicting none.", "caveats": ["By our own rule, a cell is partly crystallised if its cations' strongest Bragg peak is over half a perfect crystal's. Glassy ones have 0.15 to 0.4 of it, and some lie between.", "The hybrid's gaps of these glasses can miss those of real films by about 2 eV either way. Silica's is 9.9 eV against a measured 8.9 (Afanas'ev and Stesmans, 2000), and MgO's barriers on GaN are 2.3 eV for holes and 0.1 for electrons, against a measured 1.2 and 2.8 (Supardan and colleagues, 2019)."], "quench_ps": 13.8, "partly_crystallised": false, "density_g_cm3": 3.468, "optical_permittivity_zz": 3.19, "gap_ev": {"r2scan": 4.429, "hse06": 5.385, "dielectric_dependent_pbe0": 6.779, "dielectric_dependent_pbe0_with_vibrations": 6.68}, "cations": {"Al": {"anions_around": 4.644, "median_bond_angstrom": 1.833}, "Zr": {"anions_around": 7.2, "median_bond_angstrom": 2.215}}, "largest_force_left_ev_angstrom": 0.021, "structure_from_learned_potential": {"lattice_angstrom": [[11.096, 0.0, 0.0], [0.0, 11.096, 0.0], [0.0, 0.0, 11.096]], "sites_fractional": [["O", 0.5528, 0.6175, 0.0805], ["O", 0.6514, 0.5642, 0.28], ["O", 0.161, 0.188, 0.3604], ["O", 0.0287, 0.3762, 0.4814], ["Al", 0.4789, 0.2275, 0.421], ["O", 0.3698, 0.1093, 0.4576], ["Al", 0.841, 0.4074, 0.9244], ["O", 0.9215, 0.7855, 0.3429], ["Al", 0.5869, 0.762, 0.0231], ["O", 0.3595, 0.6835, 0.7318], ["O", 0.5192, 0.9, 0.3852], ["O", 0.2352, 0.501, 0.5137], ["Al", 0.2212, 0.4271, 0.664], ["N", 0.1655, 0.0928, 0.8571], ["Al", 0.9557, 0.6356, 0.306], ["O", 0.2399, 0.3808, 0.2862], ["Al", 0.7231, 0.6068, 0.1258], ["Al", 0.1226, 0.4756, 0.8927], ["Al", 0.8349, 0.7448, 0.4835], ["Al", 0.3673, 0.9324, 0.3723], ["Al", 0.3623, 0.0419, 0.8423], ["Zr", 0.5338, 0.7143, 0.305], ["Al", 0.1257, 0.9625, 0.7468], ["Al", 0.2896, 0.1617, 0.2705], ["O", 0.7337, 0.7058, 0.9546], ["Al", 0.1835, 0.3604, 0.4378], ["Al", 0.9432, 0.1741, 0.0599], ["O", 0.6807, 0.7608, 0.1778], ["Al", 0.8311, 0.121, 0.2657], ["O", 0.3792, 0.1464, 0.7084], ["O", 0.7798, 0.691, 0.6336], ["Al", 0.5618, 0.4685, 0.0298], ["O", 0.9741, 0.4911, 0.9616], ["O", 0.081, 0.2532, 0.0288], ["Zr", 0.6703, 0.9704, 0.4568], ["O", 0.4622, 0.668, 0.5173], ["Al", 0.8236, 0.9621, 0.6772], ["Al", 0.6963, 0.452, 0.6688], ["O", 0.3471, 0.8001, 0.2714], ["O", 0.5068, 0.7717, 0.8833], ["O", 0.3332, 0.016, 0.2412], ["O", 0.8731, 0.5859, 0.4327], ["Al", 0.0449, 0.8365, 0.2252], ["Al", 0.5802, 0.8824, 0.791], ["N", 0.1127, 0.8499, 0.8757], ["O", 0.6077, 0.5973, 0.7287], ["O", 0.2317, 0.2876, 0.5769], ["O", 0.8313, 0.899, 0.5344], ["O", 0.3848, 0.2037, 0.9309], ["O", 0.3106, 0.9539, 0.9767], ["O", 0.8075, 0.3471, 0.5969], ["Al", 0.0659, 0.7238, 0.7766], ["Al", 0.4601, 0.5698, 0.7735], ["O", 0.5269, 0.0122, 0.8665], ["O", 0.9153, 0.1743, 0.3935], ["N", 0.7448, 0.9919, 0.2975], ["O", 0.3244, 0.9082, 0.7458], ["O", 0.6501, 0.5159, 0.5289], ["N", 0.3895, 0.5762, 0.2978], ["Zr", 0.2936, 0.7696, 0.8904], ["O", 0.6194, 0.1771, 0.4649], ["Al", 0.7354, 0.5081, 0.3993], ["Al", 0.4016, 0.4126, 0.2673], ["Al", 0.7768, 0.8855, 0.1786], ["O", 0.7412, 0.888, 0.794], ["Al", 0.0447, 0.0847, 0.3447], ["O", 0.3019, 0.8606, 0.5021], ["N", 0.0996, 0.6633, 0.2241], ["Al", 0.2697, 0.6637, 0.2137], ["O", 0.7862, 0.3738, 0.3332], ["O", 0.091, 0.8039, 0.6378], ["O", 0.8127, 0.2217, 0.1466], ["O", 0.1725, 0.4752, 0.0579], ["N", 0.7285, 0.4458, 0.0491], ["O", 0.7274, 0.076, 0.6321], ["O", 0.9919, 0.2181, 0.6943], ["Zr", 0.4389, 0.3057, 0.7821], ["O", 0.6758, 0.7516, 0.4386], ["Al", 0.2747, 0.1363, 0.5864], ["Al", 0.6203, 0.6795, 0.5798], ["Al", 0.4373, 0.2313, 0.0936], ["Al", 0.5795, 0.0105, 0.0235], ["O", 0.4442, 0.3849, 0.4322], ["O", 0.4928, 0.458, 0.8868], ["O", 0.2707, 0.2212, 0.1177], ["Al", 0.1461, 0.8904, 0.5175], ["Al", 0.1363, 0.9742, 0.9844], ["O", 0.8761, 0.5876, 0.1742], ["Al", 0.7733, 0.6524, 0.796], ["O", 0.8833, 0.2492, 0.9147], ["O", 0.2329, 0.359, 0.8411], ["Al", 0.2162, 0.2264, 0.9416], ["O", 0.1583, 0.0285, 0.5994], ["O", 0.384, 0.4528, 0.6867], ["O", 0.0938, 0.935, 0.3734], ["Al", 0.9859, 0.1434, 0.828], ["Al", 0.3323, 0.8912, 0.1292], ["O", 0.7273, 0.9448, 0.031], ["Al", 0.7011, 0.2243, 0.5959], ["O", 0.7935, 0.4868, 0.793], ["N", 0.9938, 0.3885, 0.2142], ["Al", 0.9698, 0.3549, 0.6327], ["O", 0.9548, 0.9906, 0.757], ["O", 0.5637, 0.1478, 0.0839], ["Zr", 0.8797, 0.8694, 0.9321], ["O", 0.9182, 0.8418, 0.1139], ["Al", 0.3918, 0.8003, 0.6238], ["O", 0.5017, 0.8854, 0.0957], ["O", 0.9181, 0.7176, 0.8244], ["O", 0.5506, 0.8395, 0.6402], ["Al", 0.3835, 0.5365, 0.4647], ["O", 0.4331, 0.2358, 0.2696], ["O", 0.6046, 0.314, 0.6952], ["Al", 0.819, 0.3799, 0.1733], ["Al", 0.1478, 0.3433, 0.1513], ["O", 0.9702, 0.0395, 0.9728], ["O", 0.9776, 0.0802, 0.2007], ["O", 0.1695, 0.6224, 0.8458], ["Al", 0.9389, 0.3321, 0.3628], ["O", 0.0687, 0.4571, 0.7144], ["O", 0.1541, 0.9118, 0.132], ["O", 0.3064, 0.7264, 0.0647], ["O", 0.4588, 0.3889, 0.1167], ["Al", 0.0267, 0.536, 0.1145]]}, "structure_after_r2scan": {"lattice_angstrom": [[10.992, -0.003, 0.123], [-0.003, 11.163, 0.006], [0.123, 0.006, 11.084]], "sites_fractional": [["O", 0.5525, 0.618, 0.0793], ["O", 0.6504, 0.5669, 0.2809], ["O", 0.1593, 0.1896, 0.3612], ["O", 0.027, 0.375, 0.4823], ["Al", 0.4814, 0.2296, 0.4197], ["O", 0.3691, 0.112, 0.454], ["Al", 0.8415, 0.4071, 0.9238], ["O", 0.9263, 0.7834, 0.3445], ["Al", 0.585, 0.7627, 0.0229], ["O", 0.3617, 0.6856, 0.7323], ["O", 0.52, 0.8978, 0.3856], ["O", 0.2338, 0.5003, 0.5133], ["Al", 0.2206, 0.4273, 0.662], ["N", 0.1683, 0.0912, 0.8571], ["Al", 0.9565, 0.6341, 0.3046], ["O", 0.2402, 0.3822, 0.2864], ["Al", 0.7231, 0.6085, 0.1243], ["Al", 0.1239, 0.4736, 0.8926], ["Al", 0.8373, 0.7452, 0.4844], ["Al", 0.3683, 0.9314, 0.3703], ["Al", 0.3605, 0.0432, 0.8407], ["Zr", 0.5333, 0.7148, 0.3083], ["Al", 0.1322, 0.9573, 0.7477], ["Al", 0.2928, 0.1602, 0.2746], ["O", 0.7341, 0.7065, 0.9544], ["Al", 0.1827, 0.3596, 0.4376], ["Al", 0.9419, 0.1735, 0.0602], ["O", 0.6784, 0.7625, 0.1774], ["Al", 0.8281, 0.1229, 0.2678], ["O", 0.3799, 0.1469, 0.7065], ["O", 0.7815, 0.6912, 0.6338], ["Al", 0.5614, 0.4706, 0.0273], ["O", 0.9745, 0.4895, 0.9623], ["O", 0.0814, 0.2517, 0.0324], ["Zr", 0.6712, 0.9682, 0.4593], ["O", 0.4629, 0.6683, 0.5156], ["Al", 0.8264, 0.964, 0.6766], ["Al", 0.6961, 0.4509, 0.6688], ["O", 0.3468, 0.8, 0.2707], ["O", 0.5067, 0.7742, 0.8837], ["O", 0.3348, 0.0157, 0.2408], ["O", 0.8718, 0.5856, 0.4316], ["Al", 0.0427, 0.8346, 0.2246], ["Al", 0.581, 0.8826, 0.7891], ["N", 0.11, 0.8477, 0.8799], ["O", 0.608, 0.5987, 0.7302], ["O", 0.232, 0.2881, 0.5765], ["O", 0.835, 0.899, 0.5345], ["O", 0.385, 0.2035, 0.9306], ["O", 0.31, 0.9531, 0.9757], ["O", 0.8076, 0.3456, 0.5974], ["Al", 0.0685, 0.7224, 0.7782], ["Al", 0.4583, 0.5686, 0.7728], ["O", 0.5259, 0.0123, 0.8629], ["O", 0.9107, 0.176, 0.3952], ["N", 0.7438, 0.9914, 0.2978], ["O", 0.3201, 0.9091, 0.7448], ["O", 0.6492, 0.5171, 0.5313], ["N", 0.3893, 0.577, 0.2987], ["Zr", 0.2946, 0.7703, 0.8919], ["O", 0.6203, 0.1764, 0.4654], ["Al", 0.7333, 0.51, 0.399], ["Al", 0.4025, 0.4139, 0.2668], ["Al", 0.7729, 0.8888, 0.1746], ["O", 0.7426, 0.8873, 0.7925], ["Al", 0.0422, 0.0862, 0.3458], ["O", 0.3018, 0.8606, 0.5014], ["N", 0.1004, 0.6625, 0.2205], ["Al", 0.271, 0.6635, 0.2138], ["O", 0.7814, 0.3747, 0.3347], ["O", 0.0955, 0.8061, 0.6414], ["O", 0.8115, 0.2235, 0.1489], ["O", 0.1739, 0.4713, 0.0564], ["N", 0.7281, 0.4466, 0.0499], ["O", 0.7273, 0.0752, 0.6319], ["O", 0.9906, 0.2134, 0.6923], ["Zr", 0.4341, 0.3065, 0.7816], ["O", 0.6782, 0.7527, 0.4402], ["Al", 0.2749, 0.1377, 0.5863], ["Al", 0.6216, 0.6796, 0.5809], ["Al", 0.4383, 0.2325, 0.0935], ["Al", 0.5785, 0.0114, 0.019], ["O", 0.4462, 0.3863, 0.4303], ["O", 0.4911, 0.4586, 0.8857], ["O", 0.2715, 0.2201, 0.121], ["Al", 0.1451, 0.8937, 0.5179], ["Al", 0.1345, 0.9736, 0.9864], ["O", 0.8761, 0.5889, 0.1733], ["Al", 0.7727, 0.6511, 0.7953], ["O", 0.8856, 0.2495, 0.9153], ["O", 0.2341, 0.3559, 0.8408], ["Al", 0.2162, 0.2244, 0.9437], ["O", 0.1597, 0.0291, 0.6013], ["O", 0.3825, 0.4552, 0.6856], ["O", 0.093, 0.9387, 0.3757], ["Al", 0.9886, 0.1407, 0.8274], ["Al", 0.3314, 0.892, 0.1289], ["O", 0.7266, 0.9455, 0.0279], ["Al", 0.7009, 0.2229, 0.5958], ["O", 0.7926, 0.4856, 0.7931], ["N", 0.9922, 0.3906, 0.2165], ["Al", 0.9695, 0.351, 0.6344], ["O", 0.9566, 0.9882, 0.759], ["O", 0.5648, 0.1484, 0.0785], ["Zr", 0.8819, 0.8672, 0.9289], ["O", 0.9173, 0.8426, 0.1133], ["Al", 0.3911, 0.8009, 0.6221], ["O", 0.5012, 0.888, 0.0935], ["O", 0.9187, 0.7144, 0.8229], ["O", 0.5508, 0.8401, 0.6388], ["Al", 0.3839, 0.5365, 0.4649], ["O", 0.4359, 0.2372, 0.2689], ["O", 0.6023, 0.3141, 0.6946], ["Al", 0.8177, 0.3811, 0.1743], ["Al", 0.1478, 0.3422, 0.1539], ["O", 0.9696, 0.0399, 0.9736], ["O", 0.9765, 0.0818, 0.2022], ["O", 0.1712, 0.6202, 0.8457], ["Al", 0.9349, 0.3336, 0.3656], ["O", 0.0676, 0.4518, 0.7171], ["O", 0.1542, 0.9112, 0.1335], ["O", 0.3086, 0.7267, 0.0644], ["O", 0.4584, 0.3895, 0.1152], ["Al", 0.0281, 0.5343, 0.1141]]}, "run_times": ["r²SCAN and HSE06 on the channel's crystal in our DFT code (4 atoms): 11 s on 16 vCPUs (Intel Xeon).", "melt and quench of the insulator on the channel with PET-MAD, 10 runs (303 atoms): 1,510 to 3,004 s each on 16 vCPUs (AMD EPYC).", "r²SCAN relaxation of the stack in our DFT code, 10 runs (393 atoms): 268 to 513 s each on 16 vCPUs (AMD EPYC, Intel Xeon).", "melt, quench and vibrations of the glass with PET-MAD, on its energy's gradient, 6 runs (124 atoms): 4,601 to 4,819 s each on 4 vCPUs (AMD EPYC).", "r²SCAN relaxation of the glass in our DFT code, 6 runs (124 atoms): 85 to 219 s each on 16 vCPUs (AMD EPYC, Intel Xeon).", "levels of the glass in our DFT code, once with HSE06 and twice with dielectric-dependent PBE0, 6 runs (124 atoms): 155 to 206 s each on 16 vCPUs (AMD EPYC)."]}